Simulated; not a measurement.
{"formula": "Y2MgSe4", "space_group": "Fd-3m", "property": "spin–orbit splittings at the band edges", "method": {"name": "r²SCAN with spin–orbit coupling", "program": "dft", "known_error": "In our tests on 11 semiconductors with no atom heavier than tellurium, r²SCAN's split-off energies were typically 5% under the measured ones (in Carrier and Wei, arXiv:cond-mat/0403409), while its gaps are usually too narrow, and its spin splittings have had only one test against measurement (Sakano et al., arXiv:1205.3005)."}, "notes": ["The bands, and so the gap, were made self-consistent with spin–orbit coupling, with no atom moved.", "The crystal has an inversion, which with time reversal keeps every level twofold, so no band's spins are split.", "The remaining notes are on the crystal's structure and ground state.", "The gap in r²SCAN+rVV10 is typically 20 to 30% too narrow, by our tests."], "values": {"r²SCAN_gap_without_the_coupling_eV": 1.79, "r²SCAN_gap_with_the_coupling_eV": 1.66, "valence_top_at": "Γ", "conduction_bottom_at": "Γ", "valence_split_off_energy_eV": 0.39, "valence_spin_splitting_meV": 0, "valence_spin_splitting_coefficient_α_eV_Å": 0, "conduction_spin_splitting_meV": 0, "conduction_spin_splitting_coefficient_α_eV_Å": 0}, "structure": {"origin_choice": 2, "cell": {"a": 11.588}, "sites": [["Y", "16c", 0, 0, 0], ["Mg", "8b", 0.375, 0.375, 0.375], ["Se", "32e", 0.2459, 0.2459, 0.2459]], "relaxed_in": "r²SCAN+rVV10", "starting_structure": "a calculated one from the Materials Project"}, "ground_state": {"method": "r²SCAN+rVV10", "program": "dft", "energy_above_hull_meV_per_atom": 7, "magnetic_order": "none"}, "notes_on_the_results": {"notes": ["Without the coupling, the valence edge at Γ is a threefold level. With it, the edge there is fourfold, counting spins, and a twofold level lies 389 meV lower, which is the split-off energy.", "Without the coupling, the conduction edge isn't a threefold level that lies clear of the other bands, so it gets no split-off energy."]}, "run_times": {"this_property": ["r²SCAN single point, 2 runs (14 atoms): 5 s (3×3×3 k-mesh) and 7 s (5×5×5 k-mesh) on 4 vCPUs (AMD EPYC).", "r²SCAN single point with band energies, 2 runs (14 atoms, 3×3×3 k-mesh): 5 s (bands at 2 k-points) and 9 s (bands at 22 k-points) on 4 vCPUs (AMD EPYC).", "r²SCAN+SOC single point with band energies (14 atoms, 3×3×3 k-mesh, with a search for the band edges): 2.3 min on 16 vCPUs (AMD EPYC).", "Together these used 39 vCPU-minutes."]}}